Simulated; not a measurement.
{"formula": "AgNbO3", "space_group": "Pbcm", "property": "relaxed structure and ground state", "method": {"name": "optB86b-vdW", "program": "VASP 6.6.1", "in_general": "The crystal is relaxed with density functional theory in VASP, a plane-wave PAW code, using optB86b-vdW, a nonlocal van der Waals functional, with spin. DFT starts from a learned potential's guess (PET-MAD or PET-OMat) where that lies near the starting structure, and from the starting structure too where the guess goes far. A few collinear magnetic orders are tried wherever a moment survives, and the relaxation keeps the starting symmetry unless such an order lowers it. All this is at 0 K, for perfectly ordered crystals, without zero-point energy, spin–orbit coupling or a Hubbard U. VASP gives the energies, forces and stresses, and our own optimiser moves the atoms and the cell, with the stress corrected for the finite cutoff."}, "structure": {"cell": {"a": 5.566, "b": 5.637, "c": 15.611}, "sites": [["Ag", "4c", 0.2426, 0.25, 0], ["Ag", "4d", 0.2388, 0.2233, 0.25], ["Nb", "8e", 0.2561, 0.7204, 0.125], ["O", "4c", 0.8132, 0.25, 0], ["O", "4d", 0.3099, 0.7722, 0.25], ["O", "8e", 0.0416, 0.0355, 0.6409], ["O", "8e", 0.459, 0.042, 0.109]], "relaxed_in": "optB86b-vdW", "starting_structure": "a measured one from the Crystallography Open Database", "before_relaxation": {"space_group": "Pbcm", "cell": {"a": 5.546, "b": 5.603, "c": 15.636}, "sites": [["Ag", "4c", 0.2445, 0.25, 0], ["Ag", "4d", 0.2423, 0.2274, 0.25], ["Nb", "8e", 0.2548, 0.7234, 0.125], ["O", "4c", 0.8043, 0.25, 0], ["O", "4d", 0.3022, 0.7664, 0.25], ["O", "8e", 0.0334, 0.0273, 0.6387], ["O", "8e", 0.4662, 0.0364, 0.1113]]}}, "values": {"volume_Å3_per_atom": 12.24, "density_g_per_cm3": 6.75, "formation_energy_eV_per_atom": -2.001, "band_gap_eV": 1.65, "least_direct_gap_eV": 1.69, "magnetic_order": "none"}, "measured": ["Measured at 292 K: a = 5.546 Å, b = 5.603 Å and c = 15.636 Å (Fábry et al., Acta Crystallographica C, 2000; COD 1100916). The relaxed volume is 0.8% larger. In the measured cell, the relaxed fractional coordinates put every atom within 0.08 Å of its measured place."], "notes_on_the_results": {"notes": ["Relaxed AgNbO₃: space group Pbcm, 40 atoms in the primitive cell, 12.24 Å³ per atom, 6.75 g/cm³", "Neighbours: Ag1 has 9 O (3 at 2.39 and 6 at 2.75 to 2.89 Å) [3 more O at 3.15 to 3.18 Å]. Ag2 has 8 O at 2.44 to 2.73 Å [2 more O at 3.07 to 3.12 Å]. Nb has 6 O at 1.89 to 2.17 Å [NbO₆ octahedron, uneven bonds, angles 83 to 98°]. O1 has 2 Nb at 2.00 Å (158° apart) and 3 Ag (1 at 2.39 and 2 at 2.84 Å). O2 has 2 Nb at 2.00 Å (156° apart) and 2 Ag at 2.53 and 2.57 Å. O3 has 2 Nb at 1.89 and 2.17 Å (162° apart) and 3 Ag (1 at 2.44, 1 at 2.73 and 1 at 2.75 Å). O4 has 2 Nb at 1.89 and 2.15 Å (151° apart) and 3 Ag (1 at 2.39, 1 at 2.72 and 1 at 2.89 Å). The shortest Ag–Nb distance is 3.29 Å, Ag–Ag 3.87 Å and Nb–Nb 3.90 Å.", "Formation energy: −2.001 eV per atom, from fcc Ag (space group Fm-3m), bcc Nb (space group Im-3m) and O₂ molecules.", "Magnetism: no moments survive from a start with parallel spins.", "Band gap (optB86b-vdW): 1.65 eV, indirect, from a point near k = (0.45, 0.15, 0) to a point near k = (0.5, 0.48, 0). The least direct gap is 1.69 eV, at a point near k = (0.5, 0.47, 0). Here k is in the reciprocal axes of the conventional cell."]}, "run_times": {"this_calculation": ["The learned potential PET-MAD, first guess at the structure, which DFT may not use (40 atoms): 9 s on 4 vCPUs (AMD EPYC).", "VASP, optB86b-vdW single point, 2 runs (40 atoms): 10 min (50 k-points) and 21 min (12 k-points, spin-polarised, light settings) on 32 vCPUs (AMD EPYC).", "The learned potential PET-OMat, finite-difference Hessian to precondition DFT's relaxation (40 atoms): 18 s on 4 vCPUs (AMD EPYC).", "VASP, optB86b-vdW relaxation (40 atoms, 12 k-points, 5 steps): 33 min on 32 vCPUs (AMD EPYC).", "VASP, optB86b-vdW single point with band energies (40 atoms, 18 k-points, bands at 119 k-points): 39 min on 32 vCPUs (AMD EPYC).", "Together these used 55 vCPU-hours."]}}